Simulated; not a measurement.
{"formula": "MgCdZn2S4", "space_group": "I-42m", "property": "elastic stiffness", "method": {"name": "r²SCAN, from the stresses under strains of about 1% with the atoms relaxed, at 0 K", "program": "dft", "known_error": "In our tests of r²SCAN on semiconductors and insulators without moments, the bulk modulus was typically 6% from the measured one (167 crystals), and the shear modulus 4%, mostly too high (57)."}, "notes": ["The constants are the independent ones, in Voigt's notation, with x along a and y in the plane of a and b.", "The first three moduli are a polycrystal's, as Hill's means of Reuss's and Voigt's bounds, and they give the sound speeds and the Debye temperature. The hydrostatic bulk modulus is a single crystal's, in the limit of zero pressure. The minimum conductivity is Cahill's estimate of what vibrations alone would carry in the same solid fully disordered, at high temperature, and isn't the crystal's.", "An elastically stable crystal can still have unstable vibrations.", "The remaining notes are on the crystal's structure and ground state.", "The gap in r²SCAN is typically 20 to 30% too narrow, by our tests."], "values": {"bulk_modulus_GPa": 68.3, "shear_modulus_GPa": 25.4, "young_modulus_GPa": 67.8, "poisson_ratio": 0.33, "elastically_stable": true, "elastic_constants_GPa": {"C11": 86.4, "C12": 58.1, "C13": 58.3, "C33": 92.6, "C44": 34.8, "C66": 38.4}, "density_g_per_cm3": 3.79, "hydrostatic_bulk_modulus_GPa": 68.3, "bulk_modulus_bounds_GPa": [68.3, 68.3], "shear_modulus_bounds_GPa": [23.1, 27.6], "universal_anisotropy_index": 0.98, "bulk_over_shear_modulus": 2.69, "young_moduli_along_x_y_z_GPa": [40.5, 40.5, 45.6], "linear_compressibilities_along_x_y_z_per_TPa": [5.21, 5.21, 4.24], "longitudinal_sound_speed_km_per_s": 5.19, "transverse_sound_speed_km_per_s": 2.59, "mean_sound_speed_km_per_s": 2.9, "debye_temperature_K": 310, "minimum_lattice_thermal_conductivity_W_per_m_K": 0.74}, "structure": {"cell": {"a": 5.55, "c": 11.262}, "sites": [["Mg", "2a", 0, 0, 0], ["Cd", "2b", 0, 0, 0.5], ["Zn", "4d", 0, 0.5, 0.25], ["S", "8i", 0.2425, 0.2425, 0.1347]], "relaxed_in": "r²SCAN", "starting_structure": "a calculated one from the Alexandria database"}, "ground_state": {"method": "r²SCAN", "program": "dft", "energy_above_hull_meV_per_atom": 25, "magnetic_order": "none"}, "run_times": {"this_property": ["r²SCAN relaxation in a fixed cell for the elastic constants, 2 runs (8 atoms, 147 k-points, 4 steps): 13 s each on 16 vCPUs (AMD EPYC).", "r²SCAN relaxation in a fixed cell for the elastic constants, 3 runs (8 atoms, 147 k-points): from 10 s (2 steps) to 29 s (4 steps) on 4 vCPUs (AMD EPYC), summing to 64 s.", "Together these used 11 vCPU-minutes."]}}